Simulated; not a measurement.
{"formula": "Ca12Al14O33", "space_group": "I-4", "property": "the electronic and static permittivities, Born charges and optical vibrations at Γ", "method": {"name": "the dielectric response, starting from the crystal as relaxed in BLYP", "program": "our DFT code", "run_in": "BLYP", "as_run": ["Our DFT code calculated the response to a field and the vibrations at Γ by perturbation theory in BLYP, for the relaxed crystal."], "by_quantity": ["birefringence: BLYP, of the electrons alone, at long wavelengths; in size", "refractive index: BLYP, of the electrons alone, at long wavelengths"], "in_general": "Perturbation theory gives the electronic permittivity and, except in most magnets, the Born charges. Where it can't take the ground state's functional, another stands in. Harmonic vibrations give the ions' part. Against measurements, r²SCAN's electronic permittivity was typically 5% off (HSE06's 2%), at worst 31% high or 66% low, and the top frequency 3%. Across 120 crystals, r²SCAN's static permittivity was typically 4% off below 20, and 21% above. Our DFT code gives the electrons' response and force constants. A repeat uses VASP. Our own scripts take slopes where runs give only forces or Berry phases, impose symmetry and sum rules, find the modes, and apply Gonze and Lee's formulas.", "caveats": ["The real crystal has an extra oxide ion in a sixth of its cages, at random. This is an ordered model of it."]}, "notes": ["Our DFT code calculated the response to a field and the vibrations at Γ by perturbation theory in BLYP, for the relaxed crystal."], "structure": {"cell": {"a": 12.186, "c": 12.077}, "sites": [["Ca", "4e", 0, 0, 0.3239], ["Ca", "4f", 0, 0.5, 0.5143], ["Ca", "8g", 0.1115, 0.2465, 0.1233], ["Ca", "8g", 0.1357, 0.7532, 0.6236], ["Al", "2a", 0, 0, 0], ["Al", "2c", 0, 0.5, 0.25], ["Al", "8g", 0.0167, 0.7696, 0.8567], ["Al", "8g", 0.0181, 0.7298, 0.3926], ["Al", "8g", 0.1259, 0.2505, 0.6256], ["O", "2b", 0, 0, 0.5], ["O", "8g", 0.035, 0.1929, 0.723], ["O", "8g", 0.0371, 0.3078, 0.5251], ["O", "8g", 0.0574, 0.597, 0.3411], ["O", "8g", 0.0592, 0.8934, 0.9208], ["O", "8g", 0.0668, 0.3173, 0.936], ["O", "8g", 0.0693, 0.1949, 0.3078], ["O", "8g", 0.1475, 0.7117, 0.8168], ["O", "8g", 0.1531, 0.7799, 0.4267]], "relaxed_in": "BLYP", "starting_structure": "a calculated one from the Alexandria database"}, "values": {"electronic_permittivity": 2.77, "static_permittivity": 10.0, "refractive_index": 1.665, "birefringence": 0.008, "lowest_optical_vibration_at_Γ_in_cm⁻¹": 66, "highest_vibration_at_Γ_without_the_longitudinal_shift_in_cm⁻¹": 881, "highest_vibration_at_Γ_with_the_longitudinal_shift_in_cm⁻¹": 883}, "notes_on_the_results": {"notes": ["Electronic permittivity ε∞, with the ions held: 2.76 in the plane of a and b and 2.79 along c, with a mean of 2.77. Well below the gap and above the vibrations, the mean gives a refractive index of 1.665, and the birefringence is 0.008, with the higher index for a field along c.", "Born charges in e, as means over directions, with their range over an element's sites: Ca +2.17 to +2.28, Al +2.44 to +2.59, O −2.15 to −1.83.", "Static permittivity, with the ions free and the cell held: 11.3 in the plane of a and b and 7.37 along c, with a mean of 10.0. Of the 7.22 that the ions add to the mean, 2.07 comes from the vibration at 66 cm⁻¹ (kinetic energy 70% O and 23% Ca). The polar vibrations' mean frequency, weighted by what each adds and taken over inverse squares, is 106 cm⁻¹.", "Optical vibrations at Γ, without the longitudinal shift, run from 66 to 881 cm⁻¹, and number 174. The lowest one's kinetic energy is 70% O and 23% Ca, and the highest one's 74% O and 26% Al. With the field that a long polar wave brings, the highest frequency in any direction is 883 cm⁻¹."]}, "run_times": {"this_calculation": ["Our DFT code, BLYP DFPT Γ-point phonons, permittivity and Born charges with their ground state (59 atoms, 3×3×3 k-mesh, further k-points of its own for the field's response): 6.5 min on 16 vCPUs (AMD EPYC)."]}}